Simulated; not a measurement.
{"formula": "Hf2FeIr9", "space_group": "P4/mmm", "property": "magnetic ground state among collinear orders", "method": {"name": "r²SCAN", "program": "dft", "known_error": "On metals of V to Ni other than oxides and halides in our tests, it told rightly whether a magnet has a net moment or is an antiferromagnet in 82 of 96, made strong magnets' net moments 14% too large on average, and gave moments to 13 of 22 that have no magnetic order. Its competing phases and elements may have used any of our builds. Put on one zero, their energies agreed within 0.13 meV per atom in nine of ten, but about one magnetic run in fifty ended in another state."}, "notes": ["The moments are spins alone, and a site's is that within a sphere whose radius is about 0.4 of its atom's shortest bond.", "A label such as Ir1 counts that element's sites, in the structure's order.", "The values with spin–orbit coupling rest on a further run, with no atom moved and the spins started along c. All the others leave it out.", "The polarisation is averaged over about 0.1 eV.", "Moments that are too large can reverse the polarisation's sign, as they do in iron.", "r²SCAN puts the magnetic metals Cr, Fe and Co too low in energy beside many of their compounds, so one that has been made can seem unstable, most of all where that element is among its competing phases.", "In our tests r²SCAN made most magnetic metals' net moments too large, a few by over half. A weak moment can be several times too large, and even a large one may not be real."], "caution": "Some of these results are doubtful; see the notes after them.", "values": {"magnetic_order": "ferromagnetic", "kind_of_order_is_decided_in_this_method": true, "net_moment_μB_per_formula_unit": 2.99, "magnetisation_T": 0.2, "site_moments_μB": {"Fe": 3.25, "Ir1": -0.03, "Ir2": -0.06, "Ir3": -0.04, "Ir4": 0.08}, "spin_polarisation_at_fermi_level_percent": 21, "with_spin_orbit": {"sizes_of_spin_moments_μB": {"Fe": 3.25}, "net_spin_moment_μB_per_formula_unit": 3.14}, "without_it_on_the_same_k_points": {"sizes_of_spin_moments_μB": {"Fe": 3.26}, "net_spin_moment_μB_per_formula_unit": 3.14}, "list_of_orders": [{"order": "parallel spins", "energy_meV_per_magnetic_atom": 0}, {"order": "spins opposed in none of the Fe–Fe pairs at 3.90 Å and all at 11.68 Å", "energy_meV_per_magnetic_atom": 10.1}, {"order": "spins opposed in half of the Fe–Fe pairs at 3.90 Å and all at 11.68 Å", "energy_meV_per_magnetic_atom": 45}, {"order": "spins opposed in half of the Fe–Fe pairs at 3.90 Å and none at 11.68 Å", "energy_meV_per_magnetic_atom": 48}, {"order": "spins opposed in all of the Fe–Fe pairs at 3.90 Å and none at 11.68 Å", "energy_meV_per_magnetic_atom": 125}]}, "structure": {"cell": {"a": 3.904, "c": 11.677}, "sites": [["Hf", "2g", 0, 0, 0.3303], ["Fe", "1a", 0, 0, 0], ["Ir", "1c", 0.5, 0.5, 0], ["Ir", "2e", 0, 0.5, 0.5], ["Ir", "2h", 0.5, 0.5, 0.3303], ["Ir", "4i", 0, 0.5, 0.158]], "relaxed_in": "r²SCAN", "starting_structure": "a calculated one from the Alexandria database"}, "ground_state": {"method": "r²SCAN", "program": "dft", "energy_above_hull_meV_per_atom": 22}, "notes_on_the_results": {"notes": ["By their coarse meshes of k-points, the list's energies can be several meV off.", "This is the lowest state found from eight collinear starts. The list's distances and energies, per Fe, are from rougher runs with fewer k-points, on the structure relaxed from parallel spins. With the full k-points, and relaxed only where that promised a gain, the best other state lies 5.3 meV per Fe higher. The list leaves out further states, from +51 up."]}}